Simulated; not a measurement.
{"formula": "KTaO3", "space_group": "Pm-3m", "property": "relaxed structure and ground state", "method": {"name": "optB88-vdW", "program": "VASP 6.6.1", "in_general": "The crystal is relaxed with density functional theory in VASP, a plane-wave PAW code, using optB88-vdW, a nonlocal van der Waals functional, with spin. DFT starts from a learned potential's guess (PET-MAD or PET-OMat) where that lies near the starting structure, and from the starting structure too where the guess goes far. A few collinear magnetic orders are tried wherever a moment survives, and the relaxation keeps the starting symmetry unless such an order lowers it. All this is at 0 K, for perfectly ordered crystals, without zero-point energy, spin–orbit coupling or a Hubbard U. VASP gives the energies, forces and stresses, and our own optimiser moves the atoms and the cell, with the stress corrected for the finite cutoff."}, "values": {"volume_Å3_per_atom": 12.91, "density_g_per_cm3": 6.89, "formation_energy_eV_per_atom": -2.966, "band_gap_eV": 2.18, "least_direct_gap_eV": 2.8, "magnetic_order": "none"}, "structure": {"cell": {"a": 4.012}, "sites": [["K", "1a", 0, 0, 0], ["Ta", "1b", 0.5, 0.5, 0.5], ["O", "3c", 0, 0.5, 0.5]], "relaxed_in": "optB88-vdW", "starting_structure": "a measured one from the Crystallography Open Database", "before_relaxation": {"space_group": "Pm-3m", "cell": {"a": 3.988}, "sites": [["K", "1a", 0, 0, 0], ["Ta", "1b", 0.5, 0.5, 0.5], ["O", "3c", 0, 0.5, 0.5]]}}, "measured": ["Measured at 298 K: a = 3.988 Å (Zhurova et al., Acta Crystallographica B, 2000; COD 2102087). The relaxed volume is 1.8% larger."], "notes_on_the_results": {"notes": ["Relaxed KTaO₃: space group Pm-3m, 5 atoms in the primitive cell, 12.91 Å³ per atom, 6.89 g/cm³", "Neighbours: K has 12 O at 2.84 Å [KO₁₂ cuboctahedron]. Ta has 6 O at 2.01 Å [TaO₆ octahedron]. O has 2 Ta at 2.01 Å (180° apart) and 4 K at 2.84 Å. The shortest K–Ta distance is 3.47 Å.", "Formation energy: −2.966 eV per atom, from bcc K (space group Im-3m), bcc Ta (space group Im-3m) and O₂ molecules.", "Magnetism: no moments survive from a start with parallel spins.", "Band gap (optB88-vdW): 2.18 eV, indirect, from R to Γ. The least direct gap is 2.80 eV, at Γ."]}, "run_times": {"this_calculation": ["VASP, optB88-vdW single point, 2 runs (5 atoms): 13 s (5×5×5 k-mesh, spin-polarised, light settings) and 26 s (500 k-points) on 16 vCPUs (Intel Xeon).", "The learned potential PET-OMat, finite-difference Hessian to precondition DFT's relaxation (5 atoms): 9 s on 4 vCPUs (AMD EPYC).", "VASP, optB88-vdW relaxation (5 atoms, 5×5×5 k-mesh, 3 steps): 24 s on 16 vCPUs (Intel Xeon).", "VASP, optB88-vdW single point with band energies (5 atoms, 128 k-points, bands at 49 k-points): 29 s on 16 vCPUs (Intel Xeon).", "Together these used 25 vCPU-minutes."]}}